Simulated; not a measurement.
{"formula": "BaTiSi3O9", "space_group": "P-6c2", "property": "surface energy and band edges", "of": {"face": "(1 0 -1 0)", "terminations": ["TiO2, with O at 0.49 Å beneath it as cut", "2 O, with Ba at 0.56 Å beneath it as cut"]}, "method": {"name": "r²SCAN on a slab", "program": "dft"}, "notes": ["The slab's two sides differ, so its energy and stress are their means, and any pair of numbers is in the order of the terminations.", "The slab is bare and stoichiometric. A learned potential (PET-OMat) chose its cut.", "The remaining notes are on the crystal's structure and ground state.", "In a wide-gap oxide of Ti, V, Nb, Ta, Mo or W, the gap in r²SCAN is typically 0 to 15% below the measured edge of absorption, by our tests."], "caution": "Some of these results are doubtful; see the notes after them.", "values": {"mean_surface_energy_J_per_m2": null, "ionisation_energy_eV": null, "electron_affinity_eV": null}, "structure": {"cell": {"a": 6.653, "c": 9.797}, "sites": [["Ba", "2a", 0, 0, 0], ["Ti", "2c", "1/3", "2/3", 0], ["Si", "6k", 0.448, 0.0443, 0.25], ["O", "6k", 0.4123, 0.2722, 0.25], ["O", "12l", 0.0969, 0.4211, 0.1131]], "relaxed_in": "r²SCAN", "starting_structure": "a measured one from the Crystallography Open Database", "slab": {"atoms": 84, "thickness_A": 17.3, "surface_cell": {"a": 6.65, "b": 9.8, "gamma": 90.0}}}, "ground_state": {"method": "r²SCAN", "program": "dft", "energy_above_hull_meV_per_atom": 0, "magnetic_order": "none"}, "notes_on_the_results": {"notes": ["As cut, the slab has an electric field inside, from a polar cut or from charge that passes between its sides, and it wasn't relaxed. Another termination of this face needn't have one. Such a field tilts a slab's levels, and makes its energy depend on its thickness. So its figures are unreliable, and none is given as a value.", "The cut breaks 6.1 Ba–O (2.77 Å) and 6.1 Ti–O (1.95 Å) bonds per nm², besides 6.1 Ba–O (3.44 Å) contacts, for the two new faces together."], "on_the_method": {"known_error": "None applies, since it gives no value."}}, "run_times": {"this_property": ["The learned potential PET-OMat, first guess at the structure, which DFT may not use (28 atoms): 10 s on 4 vCPUs (AMD EPYC).", "The learned potential PET-OMat, screening and relaxations of candidate slabs, 5 runs: from 3.6 min (at most 128 atoms, 1 face) to 13 min (at most 128 atoms, 9 faces) on 16 vCPUs, summing to 37 min.", "r²SCAN single point, 19 runs: from 17 s (56 atoms, 24 k-points) to 16 min (168 atoms, 45 k-points, cell with vacuum) on 16 vCPUs (AMD EPYC), summing to 63 min.", "r²SCAN single point, 5 runs (28 atoms): from 32 s (40 k-points) to 4.9 min (648 k-points) on 4 vCPUs, summing to 8.7 min.", "r²SCAN relaxation in a fixed cell, 4 runs (cell with vacuum): from 84 s (84 atoms, 6 k-points, 7 steps) to 3.8 min (140 atoms, 6 k-points, 8 steps) on 16 vCPUs (AMD EPYC), summing to 11 min.", "r²SCAN single point with band energies, 2 runs (bands at 14 k-points, cell with vacuum): 5.5 min (140 atoms, 10 k-points) and 5.7 min (168 atoms, 15 k-points) on 16 vCPUs (AMD EPYC).", "r²SCAN single point with band energies, 2 runs (28 atoms, bands at 1 k-point): 18 s (48 k-points) and 19 s (18 k-points) on 4 vCPUs (AMD EPYC).", "HSE06 single point with band energies (28 atoms, 18 k-points, bands at 1 k-point): 19 s on 16 vCPUs (AMD EPYC).", "HSE06 single point, 2 runs (6 k-points, cell with vacuum): 40 min (84 atoms) and 52 min (112 atoms) on 32 vCPUs (AMD EPYC).", "Together these used 82 vCPU-hours.", "These runs were for 5 cuts of its faces together."]}}